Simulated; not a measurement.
{"formula": "LaPaN2Se", "space_group": "I4mm", "property": "band gap", "method": {"name": "HSE06, without phonons or spin–orbit coupling, but for the values that name the coupling", "program": "dft", "known_error": "In our three tests on gaps that end in an empty f level, HSE06 without spin–orbit coupling lay 0 to 1.1 eV above the measured optical gap."}, "notes": ["The change that spin–orbit coupling makes to the gap is from HSE06 made self-consistent with it.", "Coordinates of k are in the reciprocal axes of the conventional cell.", "The remaining notes are on the crystal's structure and ground state.", "Few compounds of Pa have been made, so a missing competing phase is likelier than usual."], "structure": {"cell": {"a": 3.942, "c": 12.613}, "sites": [["La", "2a", 0, 0, 0], ["Pa", "2a", 0, 0, 0.3122], ["N", "4b", 0, 0.5, 0.3878], ["Se", "2a", 0, 0, 0.6546]], "relaxed_in": "r²SCAN", "starting_structure": "a calculated one from the Alexandria database"}, "values": {"band_gap_eV": 2.49, "gap_type": "indirect", "valence_top_at": "zone-boundary point k = (0.5, 0.5, 0)", "conduction_bottom_at": "zone-boundary point k = (0, 0, 1)", "least_direct_gap_eV": 2.54, "least_direct_gap_at": "Γ", "band_gap_with_spin_orbit_eV": 2.37, "gap_type_with_spin_orbit": "direct, or nearly so", "least_direct_gap_with_spin_orbit_eV": 2.37}, "ground_state": {"method": "r²SCAN", "program": "dft", "energy_above_hull_meV_per_atom": 48, "band_gap_eV": 1.78, "band_gap_with_spin_orbit_eV": 1.69, "magnetic_order": "none"}, "notes_on_the_results": {"notes": ["The remaining notes are on the crystal's structure and ground state.", "The crystal lies 48 meV per atom above another structure of this formula, one from our own calculations in space group Amm2."]}, "run_times": {"this_property": ["HSE06 single point with band energies, 2 runs (5 atoms): 22 s (75 k-points, bands at 3 k-points) and 71 s (147 k-points, bands at 4 k-points) on 16 vCPUs.", "HSE06+SOC single point with band energies (5 atoms, 75 k-points, bands at 3 k-points): 84 s on 16 vCPUs (AMD EPYC).", "Together these used 47 vCPU-minutes."]}}